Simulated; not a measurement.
{"formula": "BaCuSi4O10", "space_group": "P4/ncc", "property": "surface energy and band edges", "of": {"face": "(1 0 2)", "termination": "0.5 O (out of CuO), with half a plane of O at 0.49 Å, 0.5 Ba (out of BaSi) at 1.02 Å, half a plane of O at 1.15 Å, half a plane of Si at 1.43 Å, half a plane of Si at 1.69 Å, half a plane of O at 2.25 Å, half a plane of O at 2.40 Å, half a plane of O at 2.54 Å, O at 2.68 Å, half a plane of Si at 3.10 Å, half a plane of Si at 3.36 Å, O at 3.55 Å, half a plane of O at 3.64 Å, Ba0.5Si (out of BaSi) at 3.76 Å, O at 3.89 Å, SiO at 4.03 Å, half a plane of O at 4.30 Å, CuO0.5 (out of CuO) at 4.81 Å and O at 5.00 Å beneath it as cut"}, "method": {"name": "r²SCAN on a slab", "program": "dft"}, "notes": ["The cut isn't flat, but goes round some atoms.", "The cut breaks 9.7 Ba–O (2.73 to 2.91 Å), 2.4 Cu–O (1.92 Å) and 2.4 Si–O (1.64 Å) bonds per nm², for the two new faces together.", "The slab is bare and stoichiometric. A learned potential (PET-OMat) chose its cut and starting positions, from which r²SCAN relaxed it, with its middle held.", "The remaining notes are on the crystal's structure and ground state.", "r²SCAN can choose the wrong magnetic order, or give one to a crystal that really has none."], "caution": "The crystal's structure or ground state is in some doubt; see the notes after the results.", "values": {"surface_energy_J_per_m2": null, "ionisation_energy_eV": null, "electron_affinity_eV": null}, "structure": {"origin_choice": 2, "cell": {"a": 7.452, "c": 16.291}, "sites": [["Ba", "4b", 0.75, 0.25, 0], ["Cu", "4c", 0.25, 0.25, 0.0954], ["Si", "16g", 0.016, 0.0629, 0.3455], ["O", "8f", 0.527, 0.473, 0.25], ["O", "16g", 0.0006, 0.2218, 0.8637], ["O", "16g", 0.0283, 0.1178, 0.0911]], "relaxed_in": "r²SCAN", "starting_structure": "a measured one from the Crystallography Open Database", "slab": {"atoms": 128, "thickness_A": 11.0, "surface_cell": {"a": 7.45, "b": 22.08, "gamma": 90.0}}}, "ground_state": {"method": "r²SCAN", "program": "dft", "energy_above_hull_meV_per_atom": 4, "magnetic_order": "ferromagnetic", "kind_of_order_is_decided_in_this_method": false}, "notes_on_the_results": {"notes": ["The slab, or the cell that it's set against, may not have kept the crystal's state of spins and orbitals, since the slab has under a quarter of that cell's gap. More than 3.5 Å below the face, neighbouring atoms move 0.7 Å against each other as the slab relaxes, so it may no longer be a piece of this crystal. So its figures are unreliable, and none is given as a value.", "The remaining notes are on the crystal's structure and ground state.", "The magnetic order is undecided, since the lowest states are too close to rank with confidence.", "Without a U, the gap in r²SCAN of a compound with moments on an open d shell can be several times too narrow."], "on_the_method": {"known_error": "None applies, since it gives no value."}}, "run_times": {"this_property": ["The learned potential PET-OMat, first guess at the structure, which DFT may not use (64 atoms): 19 s on 4 vCPUs (AMD EPYC).", "The learned potential PET-OMat, screening and relaxations of candidate slabs, 6 runs: from 10 s (at most 96 atoms) to 55 min (at most 200 atoms, 9 faces) on 16 vCPUs (AMD EPYC), summing to 83 min.", "r²SCAN relaxation in a fixed cell, 6 runs (spin-polarised, cell with vacuum): from 77 s (64 atoms, 9 k-points, 6 steps) to 10 min (128 atoms, 10 k-points, 6 steps) on 16 vCPUs (AMD EPYC), summing to 31 min.", "r²SCAN single point, 8 runs (spin-polarised): from 18 s (64 atoms, 18 k-points) to 14 min (128 atoms, 24 k-points, cell with vacuum) on 16 vCPUs (AMD EPYC), summing to 35 min.", "r²SCAN single point with band energies, 2 runs (spin-polarised): 19 s (64 atoms, 8 k-points, bands at 1 k-point) and 3.5 min (128 atoms, 9 k-points, bands at 20 k-points, cell with vacuum) on 16 vCPUs (AMD EPYC).", "HSE06 single point with band energies (64 atoms, 8 k-points, bands at 1 k-point, spin-polarised): 55 s on 32 vCPUs (AMD EPYC).", "HSE06 single point (64 atoms, 4 k-points, spin-polarised, cell with vacuum): 2.5 min on 16 vCPUs (AMD EPYC).", "Together these used 42 vCPU-hours.", "These runs were for 3 cuts of its faces together."]}}